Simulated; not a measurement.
{"formula": "BaScIn", "space_group": "P4/nmm", "property": "Bader charges", "method": {"name": "r²SCAN, with Bader's analysis of the density", "program": "our DFT code", "known_error": "In our tests on over 100 crystals, our DFT code's and VASP's mean charges of an element differed by 0.01 e in the median, and by about 0.3 e at most, in perchlorates, where our DFT code's match a calculation with all the electrons."}, "notes": ["A Bader charge is not an oxidation state: in a salt it's usually smaller, and in an alloy it also counts how the atoms share the space.", "Our own script averages the atoms' charges, and gives any maximum of the density on a bond between two like atoms of a non-metal or metalloid to those atoms.", "Electrons between the atoms, as in an electride, count as an atom's unless the density has a maximum there."], "caution": "The crystal's structure or ground state is in some doubt; see the notes after the results.", "values": {"mean_charges_e": {"Ba": 1.12, "Sc": 1.35, "In": -2.46}, "mean_basin_volumes_Å3": {"Ba": 34.5, "Sc": 15.8, "In": 55.0}}, "structure": {"origin_choice": 2, "cell": {"a": 5.139, "c": 7.97}, "sites": [["Ba", "2c", 0.25, 0.25, 0.3518], ["Sc", "2a", 0.75, 0.25, 0], ["In", "2c", 0.25, 0.25, 0.8075]], "relaxed_in": "r²SCAN", "starting_structure": "a calculated one from the Alexandria database"}, "ground_state": {"method": "r²SCAN", "program": "our DFT code", "energy_above_hull_meV_per_atom": 14, "magnetic_order": "none"}, "notes_on_the_results": {"notes": ["The remaining notes are on the crystal's structure and ground state.", "The ground state's bands, in r²SCAN, touch or overlap only slightly, and that functional can close a real gap."]}, "run_times": {"this_property": ["Our DFT code, r²SCAN single point with Bader charges (6 atoms, 392 k-points): 15 s on 4 vCPUs (AMD EPYC)."]}}